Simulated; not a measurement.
{"formula": "Co2ScSnO6", "space_group": "R3", "property": "a calculation that gave no result", "of": {"calculation": "a slab", "settings": {"faces": 3, "most_electrons": 3000, "hybrid_electrons": 1650, "states": true, "thickness": 12, "hybrid": true}, "face": "(1 0 -1 1)", "cut": "2 of 2"}, "method": {"name": "a slab, for the crystal as relaxed in r²SCAN+U (U = 2.3 eV on Co)", "program": "dft"}, "notes": ["The remaining notes are on the crystal's structure and ground state.", "In our tests on oxides, the gap in r²SCAN with a U missed measured ones by 0.5 eV on average, and was about as often too wide as too narrow.", "r²SCAN+U can choose the wrong magnetic order, or give one to a crystal that really has none."], "caution": "Some of these results are doubtful; see the notes after them.", "structure": {"cell": {"a": 5.152, "c": 13.982}, "sites": [["Co", "3a", 0, 0, 0], ["Co", "3a", 0, 0, 0.4823], ["Sc", "3a", 0, 0, 0.2022], ["Sn", "3a", 0, 0, 0.691], ["O", "9b", -0.0005, 0.2922, 0.0882], ["O", "9b", 0.0069, 0.6392, 0.262]], "relaxed_in": "r²SCAN+U (U = 2.3 eV on Co)", "starting_structure": "a calculated one from the Alexandria database"}, "ground_state": {"method": "r²SCAN+U", "program": "dft", "energy_above_hull_meV_per_atom": 65, "magnetic_order": "ferromagnetic"}, "notes_on_the_results": {"notes": ["Those differ slightly, which adds to the error of any difference between the runs, and can by itself fail a check.", "The slab of (1 0 -1 1) gave no values. A run needed more time or memory than it was given."]}, "run_times": {"this_calculation": ["The learned potential PET-OMat, first guess at the structure, which DFT may not use (10 atoms): 6 s on 4 vCPUs (Intel Xeon).", "The learned potential PET-OMat, screening and relaxations of candidate slabs, 5 runs (at most 96 atoms): from 94 s (1 face) to 6.3 min (14 faces) on 16 vCPUs, summing to 14 min.", "r²SCAN+U single point, 14 runs (spin-polarised): from 11 s (20 atoms, 54 k-points) to 33 min (50 atoms, 110 k-points, cell with vacuum) on 16 vCPUs, summing to 87 min.", "r²SCAN+U single point, 5 runs (10 atoms, spin-polarised): from 23 s (96 k-points) to 53 s (112 k-points) on 4 vCPUs (Intel Xeon), summing to 3.0 min.", "r²SCAN+U single point, 2 runs (spin-polarised, cell with vacuum): 7.4 min (60 atoms, 12 k-points) and 34 min (50 atoms, 16 k-points) on 16 vCPUs.", "r²SCAN+U single point (120 atoms, 6 k-points, spin-polarised, cell with vacuum): 6.1 h on 32 vCPUs (Intel Xeon).", "r²SCAN+U single point, with its SCF unconverged, 2 runs (50 atoms, 110 k-points, spin-polarised, cell with vacuum): 87 min to 2.9 h each on 32 vCPUs (Intel Xeon).", "r²SCAN+U single point, with its SCF unconverged (120 atoms, 6 k-points, spin-polarised, cell with vacuum): 45 min on 16 vCPUs (AMD EPYC).", "r²SCAN+U single point, out of memory (50 atoms, 110 k-points, spin-polarised, cell with vacuum): 10 s on 32 vCPUs (Intel Xeon).", "r²SCAN+U single point, unfinished (120 atoms, 48 k-points, spin-polarised, cell with vacuum): 54 min on 32 vCPUs (Intel Xeon).", "r²SCAN+U relaxation in a fixed cell, 3 runs (spin-polarised): from 10 s (10 atoms, 120 k-points, 5 steps) to 3.5 min (40 atoms, 9 k-points, cell with vacuum, 12 steps) on 16 vCPUs (AMD EPYC), summing to 5.5 min.", "r²SCAN+U single point with band energies (60 atoms, 12 k-points, bands at 29 k-points, spin-polarised, cell with vacuum): 4.9 min on 16 vCPUs (Intel Xeon).", "r²SCAN+U single point with band energies (10 atoms, 4×4×4 k-mesh, bands at 1 k-point, spin-polarised): 16 s on 4 vCPUs (Intel Xeon).", "HSE06 single point with band energies (10 atoms, 4×4×4 k-mesh, bands at 1 k-point, spin-polarised): 31 s on 16 vCPUs (AMD EPYC).", "HSE06 single point, with its SCF unconverged, 2 runs (40 atoms, 6 k-points, spin-polarised, cell with vacuum): 2.5 to 7.4 min each on 16 vCPUs (AMD EPYC).", "Together these used 422 vCPU-hours."]}}